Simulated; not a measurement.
{"formula": "FeCo5", "space_group": "P-3m1", "property": "relaxed structure and formation energy", "method": {"name": "r²SCAN", "program": "dft", "known_error": "On magnetic metals in our tests, it missed measured formation enthalpies by 0.08 eV per atom and volumes by 2% on average. Its competing phases and elements may have used any of our builds. Put on one zero, their energies agreed within 0.13 meV per atom in nine of ten, but about one magnetic run in fifty ended in another state."}, "notes": ["A learned potential took the relaxation's first steps, and DFT finished it. No distortion of lower symmetry was looked for, except any that an order of spins or orbitals brings, so the crystal may be unstable against one.", "The hull is built from a list of measured and predicted phases of these elements, in the same method. Most of those were relaxed by a learned potential and then loosely by DFT, which in a few left the potential's cell as it was.", "In our tests the cohesive energies of 22 transition metals missed by 0.4 eV per atom on average, and a compound carries its elements' errors in proportion.", "The states at the Fermi level are averaged over about 0.1 eV.", "A label such as Co1 counts that element's sites, in the structure's order.", "The formation energy is relative to ferromagnetic bcc Fe and ferromagnetic fcc Co (lower in r²SCAN than its usual form).", "r²SCAN puts the magnetic metals Cr, Fe and Co too low in energy beside many of their compounds, so one that has been made can seem unstable, most of all where that element is among its competing phases. In our tests, the formation energies of CoSb, Co₂P, Zr₂Co, HfCo₂, FeGe, FeSi and Cr₃Si lay about 0.1 to 0.2 eV per atom above measured ones, but those of Pt's alloys with Cr or Fe (CrPt₃, FePt, FePt₃ and Fe₃Pt) lay about as far below.", "r²SCAN can give a metal moments that are too large, or that the real one lacks, and can choose the wrong order."], "values": {"formation_energy_eV_per_atom": -0.065, "energy_above_hull_meV_per_atom": 9, "cohesive_energy_eV_per_atom": 4.78, "band_gap_eV": 0.0, "states_at_fermi_level_per_eV_per_atom": 0.77, "unenhanced_sommerfeld_coefficient_mJ_per_K2_per_mol_of_atoms": 1.81, "density_g_per_cm3": 8.73, "volume_Å3_per_atom": 11.11, "magnetic_order": "ferromagnetic", "kind_of_order_is_decided_in_this_method": true, "net_moment_μB_per_formula_unit": 12.38, "dimensions_of_bonding": 3, "is_polar": false, "nearest_neighbours_Å": {"Co–Co": 2.42, "Fe–Co": 2.43}, "neighbours": {"Fe": "14 Co (6 at 2.43, 2 at 2.44 and 6 at 2.83 Å)", "Co1": "12 Co (6 at 2.42 and 6 at 2.81 Å) and 2 Fe at 2.44 Å", "Co2": "11 Co (5 at 2.42 to 2.46 and 6 at 2.80 to 2.81 Å) and 3 Fe at 2.43 Å", "Co3": "11 Co (8 at 2.42 to 2.46 and 3 at 2.78 Å) and 3 Fe at 2.83 Å"}, "shortest_distances_of_other_pairs_Å": {"Fe–Fe": 3.97}, "lowest_mixture_of_other_formulas": [{"formula": "Co", "share_of_atoms": 0.611}, {"formula": "Fe3Co4", "space_group": "I4/mmm", "share_of_atoms": 0.389, "formation_energy_eV_per_atom": -0.189, "structure_is_from": "Alexandria"}], "energy_above_that_mixture_meV_per_atom": 9}, "structure": {"cell": {"a": 3.972, "c": 4.878}, "sites": [["Fe", "1a", 0, 0, 0], ["Co", "1b", 0, 0, 0.5], ["Co", "2d", "1/3", "2/3", 0.1655], ["Co", "2d", "1/3", "2/3", 0.6614]], "relaxed_in": "r²SCAN", "before_relaxation": {"source": "a calculated one from the Alexandria database", "space_group": "P-3m1", "cell": {"a": 3.983, "c": 4.882}, "sites": [["Fe", "1a", 0, 0, 0], ["Co", "1b", 0, 0, 0.5], ["Co", "2d", "1/3", "2/3", 0.1581], ["Co", "2d", "1/3", "2/3", 0.6541]]}}, "notes_on_the_results": {"notes": ["Another structure of this formula, one from Alexandria in space group Cmmm, lies 51 meV per atom above the crystal."]}, "run_times": {"relaxation_and_ground_state": ["The learned potential PET-OMat, first guess at the structure, which DFT may not use (6 atoms): 10 s on 4 vCPUs (Intel Xeon).", "r²SCAN single point, 14 runs (6 atoms): from 11 s (144 k-points, spin-polarised) to 25 s (1,470 k-points, spin-polarised) on 4 vCPUs, summing to 4.2 min.", "r²SCAN single point, 11 runs (spin-polarised): from 12 s (12 atoms, 400 k-points, light settings) to 69 s (24 atoms, 300 k-points) on 16 vCPUs (Intel Xeon), summing to 4.3 min.", "r²SCAN relaxation, 6 runs (spin-polarised): from 12 s (6 atoms, 800 k-points, 6 steps) to 2.3 min (24 atoms, 144 k-points, 7 steps) on 16 vCPUs (Intel Xeon), summing to 3.6 min.", "r²SCAN single point with band energies (6 atoms, 1,470 k-points, bands at 394 k-points, spin-polarised): 15 s on 16 vCPUs (Intel Xeon).", "Together these used 2.5 vCPU-hours."]}}